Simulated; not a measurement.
{"formula": "Y3AlSi2", "space_group": "Pnma", "property": "magnetic ground state among collinear orders", "method": {"name": "r²SCAN", "program": "dft", "known_error": "On metals with no moment on V to Ni or in an f shell in our tests, it told rightly whether a magnet has a net moment or is an antiferromagnet in 4 of 7, gave moments to 7 of 18 that have no magnetic order, and made weak magnets' moments several times too large. Its competing phases and elements may have used any of our builds. Put on one zero, their energies agreed within 0.13 meV per atom in nine of ten, but about one magnetic run in fifty ended in another state."}, "notes": ["The moments are spins alone, and a site's is that within a sphere whose radius is about 0.4 of its atom's shortest bond.", "A label such as Y1 counts that element's sites, in the structure's order.", "The polarisation is averaged over about 0.1 eV."], "caution": "Some of these results are doubtful; see the notes after them.", "structure": {"cell": {"a": 11.509, "b": 4.141, "c": 11.607}, "sites": [["Y", "4c", 0.0574, 0.25, 0.1181], ["Y", "4c", 0.1971, 0.25, 0.8006], ["Y", "4c", 0.376, 0.25, 0.062], ["Al", "4c", 0.1348, 0.25, 0.3675], ["Si", "4c", 0.3107, 0.25, 0.4937], ["Si", "4c", 0.4744, 0.25, 0.8167]], "relaxed_in": "r²SCAN", "starting_structure": "a calculated one from the Alexandria database"}, "values": {"magnetic_order": "ferromagnetic", "kind_of_order_is_decided_in_this_method": false, "net_moment_μB_per_formula_unit": 0.47, "magnetisation_T": 0.04, "site_moments_μB": {"Y1": 0.1, "Y2": 0.06}, "spin_polarisation_at_fermi_level_percent": 16, "list_of_orders": [{"order": "parallel spins", "energy_meV_per_magnetic_atom": 0}, {"order": "no moments", "energy_meV_per_magnetic_atom": 9.3}]}, "ground_state": {"method": "r²SCAN", "program": "dft", "energy_above_hull_meV_per_atom": 64}, "notes_on_the_results": {"notes": ["By their coarse meshes of k-points, the list's energies can be several meV off.", "The magnetic order is undecided, since a rougher run with opposed spins, which are slight within the atomic spheres, ended near or below parallel spins and wasn't followed up. The values are for the lowest of the other states. DFT often gives a metal weak moments that the real one lacks, so this one's may not be real.", "No state is clearly lower than this one, of those found from seven collinear starts. The list's distances and energies, per magnetic atom, are from rougher runs with fewer k-points, on the structure relaxed from parallel spins. With the two compared states relaxed and with the full k-points, the best other state lies 7.3 meV per magnetic atom higher. One rougher run, whose opposed spins are slight within the atomic spheres, ended 1.4 meV per magnetic atom below parallel spins, and isn't counted among the other states. So parallel spins may lead by less or not at all. The atoms that count as magnetic here are 2/3 of the Y."]}}